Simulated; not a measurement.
{"material": "rock-salt CaO with 1 Be for Ca in 16 formula units, stress-free", "wanted": "its permittivity, soft modes and gap, as a capacitor's dielectric", "series": ["rock-salt MO with 1 Be for M in 16 formula units, stress-free: M changes", "rock-salt CaO with n times 1 Be for Ca, with its cations in a quasi-random order, stress-free: the share changes", "rock-salt CaO with 1 M for Ca in 16 formula units, stress-free: M changes"], "method": "Plane-wave PAW DFT in VASP 6.6.1 (a patched build, r10), at 0 K and without spin, in a neutral periodic cell, Ca₁₅BeO₁₆. It has a cutoff of 600 eV, mostly the GW potentials, a correction for Pulay stress, and 16 k-points, moved a quarter of a step off Γ. The learned potential PET-MAD searched for distortions from 34 shaken starts, and PBEsol relaxed its lowest minimum. Each functional relaxed the atoms and the lattice itself, and went on downhill wherever a vibration at Γ was unstable, alone or with a strain, whose stiffness was taken from the learned potential. So only distortions with this cell's period were tried. Force constants are by central differences: along all 93 directions in PBEsol, and along the soft and polar ones (7 in r²SCAN+rVV10 and 9 in the LDA) in the others, with PBEsol's between the rest. Optical permittivities and Born charges are by perturbation theory, which VASP doesn't have for meta-GGAs. So each permittivity that is labelled r²SCAN+rVV10 has that functional's structure and forces, but PBEsol's optical part and Born charges on that structure. For fields of 1 MV/cm, the atoms are relaxed at fixed strain under the field's forces on their zero-field Born charges, with the symmetry that the field leaves. Gaps are on a finer mesh through Γ. A hybrid's is for the r²SCAN+rVV10 structure, as PBEsol's gap there plus the hybrid's change from it on a coarse mesh. The dielectric-dependent hybrid is PBE0 with its share of exact exchange set to 1 over PBEsol's mean optical permittivity there.", "definitions": "Permittivities are relative and at fixed strain, for one domain with classical ions at 0 K, and have no part from moving walls, hopping defects or carriers. a, b and c are the conventional axes of the ideal rock-salt structure, as this cell deforms them. Where it shears them, values along a, b and c are along the three perpendicular directions that lie nearest to them. A mean is a third of the trace. A numerical range is for every force constant being 0.1 eV/Å² stiffer or softer, and a permittivity is given as over a value where a direction that carries a dipole is too flat to resolve. The permittivity between two fields is the change in electric displacement over the change in field, each applied to the relaxed cell. An axis's soft mode is the lowest transverse vibration that gives at least a tenth of the ions' permittivity along it, or else the one that gives most. Where several give about a tenth, a slight change in the forces can change which that is. A negative frequency is an imaginary one. A polar distortion is one that allows a polarisation which the ions on their ideal sites wouldn't, and may be only a dopant's off-centring. Shifts are from the nearest ideal sites, less the anions' mean shift. Their polarisation has no part from the electrons, and includes that of the atoms that move around a dopant or vacancy, which isn't ferroelectricity. Space groups hold within 0.012 Å, and coordinations are Hoppe's effective ones. A cell's framework is the bonds of the cations on Ca's sites, up to 1.3 times each one's mean length. The cell counts as its phase while it keeps most of the ideal framework's bonds, gains few others, and keeps roughly its shape, so it may be tilted, distorted, or rebuilt around a dopant.", "known_errors": ["Against measurements, where the first method is judged by marks that were set beforehand. In these checks alone, a cell with any polar distortion counts as having a 1/ε of 0, since none of the measured crystals is ferroelectric.", "1/ε of rock-salt oxides at room temperature, in r²SCAN+rVV10, PBEsol and the LDA: 4 values are off by a mean 20%, 32% and 29%, or with signs −18%, −32% and −27% (mark 20%). That passes.", "1/ε between undoped oxides or their axes, in r²SCAN+rVV10, PBEsol and the LDA: 20 changes are off by 23%, 24% and 26% of their mean size (mark 50%); the sign is right in 20, 20 and 20 of 20 (mark 80%). That passes. Scored again afterwards, with each polar cell's own permittivity: 20 changes are off by 24%, 26% and 26% of their mean size; the sign is right in 20, 19 and 20 of 20.", "1/ε with doping or alloying, in rutile, perovskites and MgO, where Al in rutile has only a sign, in r²SCAN+rVV10, PBEsol and the LDA: 7 changes are off by 132%, 122% and 136% of their mean size (mark 50%); the sign is right in 8, 5 and 7 of 10 (mark 80%). That misses. Scored again afterwards, with each polar cell's own permittivity: 7 changes are off by 62%, 72% and 63% of their mean size; the sign is right in 8, 6 and 7 of 10.", "The permittivity in a field has no check against measurements for such oxides.", "Undoped oxides' soft modes at room temperature, in r²SCAN+rVV10, PBEsol and the LDA: 11 values are off by a mean 17%, 27% and 15%, or with signs −14%, −27% and −9% (mark 15%). That misses.", "Undoped oxides' lattice constants at room temperature, in r²SCAN+rVV10, PBEsol and the LDA: 12 values are off by a mean 0.2%, 0.3% and 1.2%, or with signs −0.2%, −0.3% and −1.2% (mark 0.5%). That passes.", "Undoped oxides' optical permittivity, which for the first method is PBEsol's on its structure, in r²SCAN+rVV10, PBEsol and the LDA: 7 values are off by a mean 15%, 16% and 15%, or with signs 15%, 16% and 15% (mark 10%). That misses.", "Undoped oxides' gaps, mostly optical ones, in HSE06, the dielectric-dependent hybrid, r²SCAN+rVV10, PBEsol and the LDA: 18 values are off by a mean 8%, 6%, 29%, 42% and 40%, or with signs −2.6%, 3.0%, −29%, −42% and −40% (mark 10%); 11 changes are off by 38%, 20%, 38%, 48% and 43% of their mean size (mark 50%); the sign is right in 10, 11, 10, 9 and 10 of 11 (mark 80%). That passes.", "A finer k-mesh moved a soft mode's force constant by up to 0.1 eV/Å² in rutile, anatase and SrTiO₃, which is about 3% of a permittivity of 100, and 30% of one of 1,000. Equivalent axes can differ by as much. Four cases were repeated whole on finer meshes, which moved their gaps by under 1%.", "In the first 63 repeats in Quantum ESPRESSO, with other potentials, PBEsol's 1/ε differed by a median 3%. Soft crystals differed more: KTaO₃'s permittivity was about 330 here and 2,500 there, and BaO's 109 and 75.", "A doped cell is one arrangement, and not an average over them. So the arrangement, and the cell's shape, can decide the sign of a change, and of a trend with the share.", "The learned potential slightly favours polar forms. Of the first 135 cells that were searched again from another seed, two ended lower, by 1 and 4 meV per formula unit. "], "static_permittivity_along_a_b_c": {"r²SCAN+rVV10": [13.3, 13.3, 13.3], "PBEsol": [14.6, 14.6, 14.6], "LDA": [13.8, 13.8, 13.8]}, "mean_static_permittivity": {"r²SCAN+rVV10": 13.3, "PBEsol": 14.6, "LDA": 13.8}, "optical_permittivity_along_a_b_c": {"PBEsol on the r²SCAN+rVV10 structure": [3.78, 3.78, 3.78], "PBEsol": [3.79, 3.79, 3.79], "LDA": [3.82, 3.82, 3.82]}, "along c (the most polarisable axis in PBEsol)": {"static_permittivity's_numerical_range": {"r²SCAN+rVV10": [13.1, 13.4], "PBEsol": [14.4, 14.7], "LDA": [13.6, 13.9]}, "permittivity_between_fields_of_±1_MV_per_cm": {"r²SCAN+rVV10": 13.3, "PBEsol": 14.6, "LDA": 13.8}, "polarisation_gained_in_each_field_uC_per_cm2": {"r²SCAN+rVV10": [1.09, 1.09], "PBEsol": [1.2, 1.2], "LDA": [1.13, 1.13]}, "energy_stored_in_each_field_J_per_cm3": {"r²SCAN+rVV10": [0.55, 0.54], "PBEsol": [0.6, 0.6], "LDA": [0.57, 0.56]}}, "soft_mode_along_a_b_c_per_cm": {"r²SCAN+rVV10": [274, 274, 274], "PBEsol": [261, 261, 261], "LDA": [277, 277, 277]}, "its_share_of_the_ions'_permittivity": {"r²SCAN+rVV10": [0.17, 0.17, 0.17], "PBEsol": [0.19, 0.19, 0.19], "LDA": [0.18, 0.18, 0.18]}, "the_cell's_lowest_and_highest_optical_vibration_per_cm": {"PBEsol": [144, 744]}, "gap_eV": {"r²SCAN+rVV10": 4.29, "PBEsol": 3.69, "LDA": 3.59, "HSE06": 5.46, "dielectric-dependent hybrid": 6.34}, "dielectric-dependent_hybrid's_share_of_exact_exchange": 0.264, "space_group": {"r²SCAN+rVV10": "R3m, with a polar distortion", "PBEsol": "R3m, with a polar distortion", "LDA": "R3m, with a polar distortion"}, "a_b_c_A": {"r²SCAN+rVV10": [4.76, 4.76, 4.76], "PBEsol": [4.749, 4.749, 4.749], "LDA": [4.69, 4.69, 4.69]}, "angles_deg": {"r²SCAN+rVV10": [90.6, 89.4, 90.6], "PBEsol": [90.6, 89.4, 90.6], "LDA": [90.6, 89.4, 90.6]}, "volume_per_formula_unit_A3": {"r²SCAN+rVV10": 26.96, "PBEsol": 26.77, "LDA": 25.78}, "mean_polar_shift_of_Ca_along_a_b_c_A": {"r²SCAN+rVV10": [0.031, -0.031, 0.031], "PBEsol": [0.031, -0.031, 0.031], "LDA": [0.03, -0.03, 0.03]}, "polarisation_of_the_ions'_shifts_by_formal_charges_uC_per_cm2": {"r²SCAN+rVV10": 13.8, "PBEsol": 13.8, "LDA": 14.0}, "what_explains_them_in_r²SCAN+rVV10": {"by_element": {"Ca": {"mean_bond_A": 2.376, "shortest_bond_A": 2.22, "coordination": 5.8, "largest_shift_A": 0.14, "mean_PBEsol_born_charge_along_a_b_c_e": [2.34, 2.34, 2.34]}, "Be": {"mean_bond_A": 1.624, "shortest_bond_A": 1.624, "coordination": 3.0, "largest_shift_A": 1.04, "mean_PBEsol_born_charge_along_a_b_c_e": [1.76, 1.76, 1.76]}, "O": {"largest_shift_A": 0.34, "mean_PBEsol_born_charge_along_a_b_c_e": [-2.31, -2.31, -2.31]}}, "framework's_bonds": {"ideal": 96, "lost": 3, "new": 0}, "valence_edge": {"over_the_mean_potential_at_the_oxygen_cores_eV": 121.16, "elements'_shares": {"O": 0.97}}, "conduction_edge": {"over_the_mean_potential_at_the_oxygen_cores_eV": 125.44, "elements'_shares": {"Ca": 0.94, "O": 0.05}}}, "changes": {"from": "rock-salt CaO, stress-free", "1000 over the mean static permittivity": {"r²SCAN+rVV10": 4.9, "PBEsol": 5.1, "LDA": 5.5, "methods_agree_on_the_sign": "yes"}, "the permittivity between fields of ±1 MV/cm along the most polarisable axis": {"r²SCAN+rVV10": -0.9, "PBEsol": -1.1, "LDA": -1.1, "methods_agree_on_the_sign": "yes"}, "the gap, in eV": {"r²SCAN+rVV10": 0.13, "PBEsol": 0.15, "LDA": 0.15, "HSE06": 0.12, "dielectric-dependent hybrid": 0.17, "methods_agree_on_the_sign": "yes"}}, "a_further_search": "A search three times as long as the first, from another seed, ended no more than 0.5 meV per formula unit lower in PBEsol.", "r²SCAN+rVV10_structure": {"cell_A": [[4.76, 4.706, 4.76], [4.706, 4.76, -4.76], [-4.814, 4.814, -4.814]], "fractional_positions": {"Ca": "0.2500 0.9919 0.7448; 0.0051 0.2500 0.2454; 0.0106 0.9995 0.0102; 0.9995 0.7400 0.7597; 0.9919 0.5081 0.4867; 0.5081 0.2500 0.7448; 0.2500 0.4949 0.2454; 0.2500 0.7443 0.5052; 0.4949 0.0051 0.4903; 0.7400 0.0106 0.2497; 0.7557 0.2500 0.5052; 0.7600 0.5005 0.7597; 0.4894 0.7600 0.2497; 0.5005 0.4894 0.0102; 0.7443 0.7557 0.9996", "Be": "0.2500 0.2500 0.8819", "O": "0.0008 0.9945 0.5071; 0.0438 0.2500 0.7757; 0.9796 0.5204 0.0037; 0.4562 0.0438 0.9819; 0.2500 0.9796 0.2741; 0.5055 0.4992 0.5071; 0.9945 0.7548 0.2515; 0.2500 0.4562 0.7757; 0.2500 0.2500 0.4993; 0.5204 0.2500 0.2741; 0.7548 0.0008 0.7563; 0.4992 0.7452 0.7563; 0.2500 0.7486 0.9995; 0.7452 0.5055 0.2515; 0.7514 0.2500 0.9995; 0.7486 0.7514 0.4980"}}, "run_times": ["a search with the learned potential PET-MAD, 5 runs (8 to 32 atoms): 34 to 153 s each on 16 vCPUs (AMD EPYC, Intel Xeon).", "PBEsol relaxation in VASP, 5 runs (32 atoms): 75 to 329 s each on 32 vCPUs (AMD EPYC, Intel Xeon).", "PBEsol forces on displaced atoms in VASP, 3 runs (32 atoms): 1,051 to 1,788 s each on 32 vCPUs (AMD EPYC, Intel Xeon).", "r²SCAN+rVV10 relaxation in VASP, 2 runs (32 atoms): 383 to 1,577 s each on 32 vCPUs (AMD EPYC, Intel Xeon).", "PBEsol permittivity and Born charges by perturbation theory in VASP, 2 runs (32 atoms): 1,593 to 1,698 s each on 32 vCPUs (AMD EPYC, Intel Xeon).", "r²SCAN+rVV10 forces on displaced atoms in VASP, 2 runs (32 atoms): 1,195 to 1,248 s each on 32 vCPUs (AMD EPYC, Intel Xeon).", "r²SCAN+rVV10 relaxation under constant forces in VASP, 2 runs (32 atoms): 1,140 to 1,259 s each on 32 vCPUs (AMD EPYC, Intel Xeon).", "r²SCAN+rVV10 levels on a fine mesh in VASP (32 atoms): 510 s on 32 vCPUs (Intel Xeon).", "PBEsol relaxation under constant forces in VASP, 2 runs (32 atoms): 278 to 298 s each on 32 vCPUs (AMD EPYC).", "PBEsol levels on a fine mesh in VASP, 3 runs (32 atoms): 228 to 310 s each on 32 vCPUs (AMD EPYC, Intel Xeon).", "LDA relaxation in VASP, 2 runs (32 atoms): 123 to 214 s each on 32 vCPUs (AMD EPYC, Intel Xeon).", "LDA forces on displaced atoms in VASP, 2 runs (32 atoms): 266 to 613 s each on 32 vCPUs (AMD EPYC).", "LDA permittivity and Born charges by perturbation theory in VASP (32 atoms): 1,191 s on 32 vCPUs (AMD EPYC).", "LDA relaxation under constant forces in VASP, 2 runs (32 atoms): 151 to 241 s each on 32 vCPUs (Intel Xeon).", "LDA levels on a fine mesh in VASP (32 atoms): 313 s on 32 vCPUs (AMD EPYC).", "HSE06 single point in VASP, 4 runs (8 to 32 atoms): 30 to 1,696 s each on 32 vCPUs (AMD EPYC, Intel Xeon).", "dielectric-dependent hybrid single point in VASP (32 atoms): 1,722 s on 32 vCPUs (Intel Xeon).", "PBEsol relaxation in VASP, 4 runs (8 to 16 atoms): 9 to 160 s each on 16 vCPUs (AMD EPYC).", "PBEsol forces on displaced atoms in VASP (16 atoms): 248 s on 16 vCPUs (AMD EPYC).", "r²SCAN+rVV10 relaxation in VASP, 2 runs (8 to 16 atoms): 57 to 951 s each on 16 vCPUs (AMD EPYC, Intel Xeon).", "PBEsol permittivity and Born charges by perturbation theory in VASP (16 atoms): 528 s on 16 vCPUs (AMD EPYC).", "r²SCAN+rVV10 forces on displaced atoms in VASP (16 atoms): 694 s on 16 vCPUs (AMD EPYC).", "LDA relaxation in VASP, 2 runs (8 to 16 atoms): 5 to 184 s each on 16 vCPUs (AMD EPYC, Intel Xeon).", "LDA forces on displaced atoms in VASP (16 atoms): 131 s on 16 vCPUs (AMD EPYC).", "PBEsol levels on a fine mesh in VASP, 2 runs (8 to 16 atoms): 25 to 185 s each on 16 vCPUs (AMD EPYC)."]}